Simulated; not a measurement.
{"formula": "K2ZnCl4", "space_group": "Pnma", "property": "band gap under pressure", "method": {"name": "r²SCAN+rVV10, from cells of slightly less and more volume with the shape and atoms relaxed, at 0 K", "program": "dft", "known_error": "In our tests of r²SCAN on nine mostly stiff crystals without moments, the gap's dE/d ln V was on average 1.0 eV from the measured one and its dE/dP 7 meV per GPa, though a soft crystal's error per GPa can be many times that."}, "notes": ["The remaining notes are on the crystal's structure and ground state.", "A real form can lie above another if it is made at high pressure or temperature. DFT can also misrank two forms, as r²SCAN puts rutile above anatase, and hcp Co above bcc.", "The gap of a halide in r²SCAN+rVV10 is typically 25 to 35% too narrow, by our tests."], "caution": "Some of these results are doubtful; see the notes after them.", "values": {"gap_slope_with_pressure_meV_per_GPa": 36.7, "gap_slope_with_log_volume_eV": -0.62, "least_direct_gap_slope_with_log_volume_eV": -0.62, "hydrostatic_bulk_modulus_GPa": 16.9}, "structure": {"cell": {"a": 8.831, "b": 7.013, "c": 12.403}, "sites": [["K", "4c", 0.0192, 0.25, 0.1785], ["K", "4c", 0.3845, 0.25, 0.9303], ["Zn", "4c", 0.2838, 0.25, 0.5747], ["Cl", "4c", 0.0362, 0.25, 0.9204], ["Cl", "4c", 0.1861, 0.25, 0.4052], ["Cl", "8d", 0.1775, 0.5062, 0.6538]], "relaxed_in": "r²SCAN+rVV10", "starting_structure": "a calculated one from the Materials Project"}, "ground_state": {"method": "r²SCAN+rVV10", "program": "dft", "energy_above_hull_meV_per_atom": 8, "band_gap_eV": 5.13, "magnetic_order": "none"}, "notes_on_the_results": {"notes": ["With 2% less and more volume (steps of 0.02 in ln V), and the shape and atoms relaxed, the pressure changes by +0.36 and −0.32 GPa, which is a bulk modulus of 16.9 GPa. Each 1% of volume changes a by 0.18%, b by 0.35% and c by 0.46%.", "The r²SCAN+rVV10 gap changes by +12 meV when squeezed and by −13 meV when stretched, so dE/d ln V is −0.62 eV and dE/dP is 36.7 meV per GPa.", "The gap stays direct, so the least direct gap has nearly the same slope.", "A small strain leads to a lower energy, so the structure may be unstable, and these results are for it with its symmetry kept.", "A slope of under 1 eV in the volume is within the method's error, so even its sign is unsure.", "The remaining notes are on the crystal's structure and ground state.", "The crystal lies 8 meV per atom above another structure of this formula, in space group Pna2_1."]}, "run_times": {"this_property": ["r²SCAN+rVV10 relaxation in a fixed cell, 6 runs (28 atoms, 48 k-points): from 19 s (3 steps) to 28 s (1 step) on 16 vCPUs (Intel Xeon), summing to 2.5 min.", "r²SCAN+rVV10 single point with band energies, 3 runs (28 atoms, 18 k-points): from 13 s (bands at 33 k-points) to 17 s (bands at 19 k-points) on 16 vCPUs (Intel Xeon), summing to 46 s.", "Together these used 52 vCPU-minutes."]}}